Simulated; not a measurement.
{"formula": "SnSiO3", "space_group": "P2/c", "property": "surface energy and band edges", "of": {"face": "(0 0 1)", "termination": "half a plane of O, with O at 0.36 Å, O at 0.62 Å and Sn2O at 0.89 Å beneath it as cut"}, "method": {"name": "r²SCAN on a slab, with HSE06 for the band edges that are marked so", "program": "dft", "known_error": "In our tests on ten faces, ionisation energies were on average 0.4 eV off in HSE06 and 0.8 in r²SCAN, and up to 1.1 and 1.7 too low (MgO), and seven faces' affinities 0.3 and 0.4 eV off on average, and up to 0.9 and 1.2; the surface energy is untested."}, "notes": ["The cut parts groups that share a corner in the crystal, and leaves the bridging O on only one of them. Such a face may bond again in a way that wasn't found, and lie much lower.", "The band edges are the crystal's own, and leave out the face's states in the gap.", "The cut leaves half of one plane on each side, and a face that ends in a whole plane can have very different values.", "The cut breaks 10.0 Sn–O (2.06 to 2.24 Å) and 1.2 Si–O (1.64 Å) bonds per nm², for the two new faces together.", "The slab is bare and stoichiometric. A learned potential (PET-OMat) chose its cut and starting positions, from which r²SCAN relaxed it, with its middle held. A reconstruction may have been missed.", "The values leave out spin–orbit coupling.", "The remaining notes are on the crystal's structure and ground state.", "The gap in r²SCAN is typically 20 to 30% too narrow, by our tests."], "caution": "Some of these results are doubtful; see the notes after them.", "structure": {"cell": {"a": 11.492, "b": 6.965, "c": 13.044, "beta": 121.28}, "sites": [["Sn", "4g", 0.1314, 0.4574, 0.1754], ["Sn", "4g", 0.2191, 0.1782, 0.8918], ["Sn", "4g", 0.4254, 0.1276, 0.3305], ["Si", "4g", 0.1443, 0.0936, 0.5994], ["Si", "4g", 0.2542, 0.3205, 0.4525], ["Si", "4g", 0.4607, 0.3705, 0.843], ["O", "2a", 0, 0, 0], ["O", "2f", 0.5, 0.724, 0.25], ["O", "4g", 0.1257, 0.2273, 0.6944], ["O", "4g", 0.1527, 0.4677, 0.3476], ["O", "4g", 0.188, 0.2468, 0.5296], ["O", "4g", 0.253, 0.0732, 0.1667], ["O", "4g", 0.2862, 0.1359, 0.3946], ["O", "4g", 0.3563, 0.4505, 0.2824], ["O", "4g", 0.3943, 0.4402, 0.541], ["O", "4g", 0.3967, 0.1991, 0.8823]], "relaxed_in": "r²SCAN", "starting_structure": "a calculated one from the Materials Project", "slab": {"atoms": 240, "thickness_A": 22.3, "surface_cell": {"a": 11.49, "b": 13.93, "gamma": 90.0}}}, "values": {"surface_energy_J_per_m2": 0.89, "ionisation_energy_eV": 5.84, "electron_affinity_eV": 3.01, "ionisation_energy_hse06_eV": 6.13, "electron_affinity_hse06_eV": 2.67, "gap_at_face_eV": 2.21, "filled_surface_states_above_valence_top_eV": 0.13, "empty_surface_states_below_conduction_bottom_eV": 0.49, "tensile_surface_stress_averaged_over_directions_N_per_m": 0.5, "outer_atoms_move_out_from_slab_middle_A": {"O": 0.06}}, "ground_state": {"method": "r²SCAN", "program": "dft", "energy_above_hull_meV_per_atom": 38, "magnetic_order": "none"}, "notes_on_the_results": {"notes": ["Relaxing moves Sn atoms by up to 2.8 Å, so the values are of a face that has rearranged, and may no longer end as it was cut."]}, "run_times": {"this_property": ["The learned potential PET-OMat, first guess at the structure, which DFT may not use (60 atoms): 18 s on 4 vCPUs (AMD EPYC).", "The learned potential PET-OMat, screening and relaxations of candidate slabs, 4 runs: from 4.8 min (at most 128 atoms, 1 face) to 17 min (at most 128 atoms, 10 faces) on 16 vCPUs (AMD EPYC), summing to 40 min.", "r²SCAN relaxation in a fixed cell, 5 runs (cell with vacuum): from 67 s (120 atoms, 4 k-points, 6 steps) to 7.7 min (240 atoms, 4 k-points, 11 steps) on 16 vCPUs, summing to 15 min.", "r²SCAN single point, 10 runs: from 10 s (60 atoms, 18 k-points) to 2.5 min (240 atoms, 4 k-points, cell with vacuum) on 16 vCPUs (AMD EPYC), summing to 7.6 min.", "r²SCAN single point with band energies, 4 runs: from 9 s (60 atoms, 12 k-points, bands at 1 k-point) to 5.8 min (240 atoms, 4 k-points, bands at 12 k-points, cell with vacuum) on 16 vCPUs (AMD EPYC), summing to 8.5 min.", "HSE06 single point with band energies (60 atoms, 12 k-points, bands at 3 k-points): 37 s on 32 vCPUs (AMD EPYC).", "HSE06 single point, 2 runs (120 atoms, 2 k-points, cell with vacuum): 1.8 to 2.8 min each on 16 vCPUs (AMD EPYC).", "Together these used 21 vCPU-hours.", "These runs were for 3 cuts of its faces together."]}}